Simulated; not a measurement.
{"formula": "Pd5AuSi", "space_group": "P4/mmm", "property": "optical response and colour of a metal", "method": {"name": "r²SCAN", "program": "dft", "known_error": "In our tests on 21 metals, its reflectance near 633 nm missed the measured one by 4 percentage points in the median, but by 19 to 28 in copper, TiN and AuAl₂, and in an earlier test by 38 in VN."}, "notes": ["The spectrum is that of independent particles, without local fields or spin–orbit coupling. The free electrons' damping isn't calculated, but taken as 0.1 eV. The transitions between bands are smeared by 0.1 eV, and their lifetimes, which would smooth peaks and dips, are left out.", "A reflectance is a flat surface's at normal incidence, and the colour is that of its mirror reflection in daylight. They and ε are means over polarisations. The film is free-standing and has that mean ε, and the sunlight is AM1.5G. The sphere is far smaller than the wavelength, and a value for a range is a mean over photon energy.", "The lowest plasmon is taken as the first energy at which ε₁ rises through zero with an ε₂ under 2, or under 5 if that zero is sharp."], "values": {"unscreened_plasma_energy_of_free_electrons_eV": 5.69, "least_unscreened_plasma_energy_over_polarisations_eV": 4.66, "polarisation_of_plasmon_and_onset": "across c", "lowest_plasmon_eV": null, "interband_onset_eV": null, "reflectance_percent": {"450 nm": 50, "550 nm": 57, "633 nm": 60, "650 nm": 61}, "permittivity_at_633_nm": {"ε1": -6.8, "ε2": 17}, "interband_ε2": {"0.5 eV": 42, "0.75 eV": 31, "1 eV": 30, "1.25 eV": 26, "1.5 eV": 24, "2 eV": 16, "3 eV": 12, "5 eV": 5.5}, "plasmonic_quality_−ε1/ε2_at_633_nm": 0.4, "colour_CIELAB": {"L*": 80, "a*": 2, "b*": 6, "C*": 6}, "sunlight_absorbed_by_an_opaque_piece_percent": 37, "daylight_through_a_10_nm_film_percent": 29, "width_of_hyperbolic_range_eV": 0.0, "absorption_of_a_small_sphere_in_water_um2_per_um3": {"400 to 700 nm": 19, "700 to 1350 nm": 5.2}, "mean_interband_ε2_from_800_to_2500_nm": 29}, "structure": {"cell": {"a": 3.941, "c": 6.947}, "sites": [["Pd", "1a", 0, 0, 0], ["Pd", "4i", 0, 0.5, 0.2975], ["Au", "1c", 0.5, 0.5, 0], ["Si", "1b", 0, 0, 0.5]], "relaxed_in": "r²SCAN", "starting_structure": "a guess, made by putting other elements into another crystal's structure, and relaxing or resizing it with learned potentials"}, "ground_state": {"method": "r²SCAN", "program": "dft", "energy_above_hull_meV_per_atom": 0, "magnetic_order": "none"}, "notes_on_the_results": {"notes": ["The free electrons' plasma energy is 5.69 eV (6.1 across c and 4.7 along c). The plasmon is given for light polarised across c, where the crystal conducts best. That polarisation's ε₁ first rises through zero at 6.51 eV, but with an ε₂ of 3.2 that is too damped to count as a plasmon. With such a loss a zero counts only if its width is under a fifth of its energy, and this one's width is 3.20 eV. That polarisation has no plasmon up to 24 eV.", "For light polarised across c, the ε₂ of the transitions between bands is already over 1 at 0.3 eV, the lowest energy that is looked at, so no onset is given.", "At 633 nm, depending on the polarisation, it reflects 62% across c and 56% along c, a contrast of 6 points.", "The absorption of a small sphere of it in water has no strong, clear peak between 0.5 and 5 eV, but rises to 86 μm² per μm³ by 5 eV. The sphere's plasmon needs ε₁ near −3.5 and a small ε₂.", "From 6.11 eV to 6.50 eV, ε₁ is negative for one polarisation and positive for another. But to count as hyperbolic it has to be larger in size than ε₂ in both, and no such range is 0.05 eV wide. Within that stretch it comes nearest at 6.30 eV, where ε is −0.51 + 3.3i across c and 0.51 + 3.3i along c."]}, "run_times": {"this_property": ["r²SCAN single point with independent-particle optics (7 atoms, 512 k-points, 117 bands, k·p interpolation between the k-points): 96 s on 4 vCPUs (AMD EPYC)."]}}